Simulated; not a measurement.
{"formula": "Pt3Ge0.5Ga0.5", "space_group": "I4/mcm", "property": "random alloy", "of": {"alloy": "Pt3Ge1-xGax", "x": 0.5}, "method": {"name": "r²SCAN on a special quasirandom cell of 64 atoms, at 0 K and without the entropy of mixing", "program": "The DFT code, and icet 4.0 for the arrangement", "known_error": "We have no test on such alloys, and in our tests on eight alloys of two metals, the mixing energy missed the measured or fitted one by 17 meV per atom on average, and by 48 in Cu–Au."}, "notes": ["Neither end member was found to have moments, and the cell was calculated without spin.", "The formation energy is relative to fcc Pt, α-Ga and diamond Ge."], "caution": "Some of these results are doubtful; see the notes after them.", "structure": {"cell": {"a": 5.535, "c": 7.908}, "sites": [["Pt", "4a", 0, 0, 0.25], ["Pt", "8h", 0.2002, 0.7002, 0], [{"Ge": 0.5, "Ga": 0.5}, "4b", 0, 0.5, 0.25]], "relaxed_in": "r²SCAN", "starting_structure": "one between the relaxed Pt3Ge and Pt3Ga, both begun in the structure of Pt3Ge, which is a calculated one from the Materials Project"}, "values": {"mixing_energy_meV_per_atom": -6.8, "interaction_parameter_eV_per_shared_site": -0.109, "formation_energy_eV_per_atom": -0.399, "density_g_per_cm3": 18.0, "volume_Å3_per_atom": 15.14, "volume_above_vegards_law_percent": 0.1}, "ground_state": {"method": "r²SCAN", "program": "dft", "energy_above_hull_meV_per_atom": 1}, "notes_on_the_results": {"notes": ["The cell didn't keep the structure that is given, since the atoms of one kind of site moved 0.10 Å together, so its values are those of a distorted form.", "By a learned potential, Pt3Ge would distort in this structure and gain 15 meV per atom. Its energy and volume leave that out, while the alloy's cell was free to distort, so the mixing energy may be too low, and the departure from Vegard's law may be the distortion's.", "Among measured and predicted phases the hull is of Pt3Ga (P4/mbm), Pt2Ge (I4/mmm) and Pt, and lies 8 meV per atom below the end members in this structure, from which the mixing energy is taken.", "The mixing energy takes the end members on the cell's own k-points, and would be −6.9 meV per atom with them on their usual meshes. In our tests on small cells of metals, the k-points left errors of up to 4 meV per atom in the mixing energy.", "The structure is the supercell's average, in Pt3Ge's symmetry, and the atoms lie up to 0.19 Å from its sites. A learned potential took the relaxation's first steps, and DFT finished it.", "Another structure of this formula, one from the Materials Project in space group I-42m, lies 1 meV per atom below the crystal, which counts as a tie, and has nearly the same volume."]}, "run_times": {"this_property": ["r²SCAN single point, 5 runs (8 atoms): from 8 s (75 k-points, spin-polarised) to 15 s (9×9×9 k-mesh) on 4 vCPUs (AMD EPYC), summing to 57 s.", "r²SCAN relaxation (8 atoms, 7×7×7 k-mesh, 7 steps): 16 s on 4 vCPUs (AMD EPYC).", "r²SCAN single point with band energies, 3 runs (8 atoms, 7×7×7 k-mesh): from 9 s (bands at 13 k-points) to 21 s (bands at 163 k-points) on 4 vCPUs (AMD EPYC), summing to 40 s.", "r²SCAN single point with band energies (8 atoms, 7×7×7 k-mesh, bands at 572 k-points): 16 s on 16 vCPUs (AMD EPYC).", "r²SCAN single point with density of states (8 atoms, 6×6×6 k-mesh, 12×12×12 k-mesh for the density of states): 14 s on 4 vCPUs (AMD EPYC).", "r²SCAN+SOC single point with density of states (8 atoms, 6×6×6 k-mesh, 12×12×12 k-mesh for the density of states): 13 s on 16 vCPUs (AMD EPYC).", "r²SCAN+SOC single point with band energies (8 atoms, 6×6×6 k-mesh, bands at 10 k-points): 10 s on 16 vCPUs (AMD EPYC).", "The learned potential PET-MAD, first guess at the structure, which DFT may not use (8 atoms): 15 s on 4 vCPUs (Intel Xeon).", "r²SCAN single point, 7 runs (8 atoms): from 4 s (7×7×7 k-mesh, light settings) to 20 s (10×10×10 k-mesh) on 4 vCPUs (AMD EPYC), summing to 76 s.", "r²SCAN single point (64 atoms, 5×5×5 k-mesh): 4.6 min on 16 vCPUs (AMD EPYC).", "r²SCAN relaxation (8 atoms, 7×7×7 k-mesh, 5 steps): 16 s on 4 vCPUs (AMD EPYC).", "r²SCAN relaxation (64 atoms, 60 k-points, 5 steps): 5.3 min on 16 vCPUs (AMD EPYC).", "r²SCAN single point with band energies (8 atoms, 7×7×7 k-mesh, bands at 163 k-points): 22 s on 4 vCPUs (AMD EPYC).", "The learned potential PET-MAD, relaxations of the shaken end members, with the choice of their supercell (64 atoms): 91 s on 4 vCPUs (AMD EPYC).", "icet and the learned potential PET-MAD, search for a special quasirandom structure, and its relaxation to start DFT from (64 atoms): 56 s on 4 vCPUs (Intel Xeon).", "Together these used 3.3 vCPU-hours.", "Of these, the runs added for a random alloy's supercell (methods run: r²SCAN, a learned potential) used 3.1 vCPU-hours.", "A calculation may also rest on runs that weren't added for it.", "Its runs, timed or not, include those on its pure end members."]}}